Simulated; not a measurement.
{"formula": "Pd3PtGa", "space_group": "Pnma", "property": "relaxed structure and formation energy", "method": {"name": "r²SCAN", "program": "dft", "known_error": "On alloys and other crystals with few anions or none in our tests, it missed measured formation enthalpies by 0.05 eV per atom and volumes by 1.5% on average. Its competing phases and elements may have used any of our builds. Put on one zero, their energies agreed within 0.13 meV per atom in nine of ten, but about one magnetic run in fifty ended in another state."}, "notes": ["The values with spin–orbit coupling rest on a further run, with no atom moved. All the others leave it out.", "The hull is built from a list of measured and predicted phases of these elements, in the same method. Most of those were relaxed by a learned potential and then loosely by DFT, which in a few left the potential's cell as it was.", "In our tests the cohesive energies of 22 transition metals missed by 0.4 eV per atom on average, and a compound carries its elements' errors in proportion.", "The states at the Fermi level are averaged over about 0.1 eV.", "A label such as Pd1 counts that element's sites, in the structure's order.", "The formation energy is relative to fcc Pd (ferromagnetic in r²SCAN, unlike the real metal; the moments lower that metal by about 10 meV per Pd atom), fcc Pt and α-Ga.", "Our list of phases has no other structure of this formula, so none was compared."], "caution": "Some of these results are doubtful; see the notes after them.", "structure": {"cell": {"a": 5.414, "b": 4.151, "c": 13.217}, "sites": [["Pd", "4c", 0.1285, 0.25, 0.0352], ["Pd", "4c", 0.1935, 0.25, 0.6492], ["Pd", "4c", -0.0049, 0.25, 0.2325], ["Pt", "4c", 0.1225, 0.25, 0.4359], ["Ga", "4c", 0.2069, 0.25, 0.8449]], "relaxed_in": "r²SCAN", "before_relaxation": {"source": "a calculated one from the Alexandria database", "space_group": "Pnma", "cell": {"a": 5.586, "b": 3.926, "c": 13.853}, "sites": [["Pd", "4c", 0.1231, 0.25, 0.0526], ["Pd", "4c", 0.1249, 0.25, 0.6529], ["Pd", "4c", 0.1286, 0.25, 0.2508], ["Pt", "4c", 0.1273, 0.25, 0.4485], ["Ga", "4c", 0.1276, 0.25, 0.8529]]}}, "values": {"formation_energy_eV_per_atom": -0.379, "energy_above_hull_meV_per_atom": 31, "cohesive_energy_eV_per_atom": 4.54, "band_gap_eV": 0.0, "states_at_fermi_level_per_eV_per_atom": 0.77, "unenhanced_sommerfeld_coefficient_mJ_per_K2_per_mol_of_atoms": 1.81, "density_g_per_cm3": 13.06, "volume_Å3_per_atom": 14.85, "magnetic_order": "none", "formation_energy_with_spin_orbit_eV_per_atom": -0.372, "band_gap_with_spin_orbit_eV": 0.0, "states_at_fermi_level_with_spin_orbit_per_eV_per_atom": 0.75, "dimensions_of_bonding": 3, "is_polar": false, "nearest_neighbours_Å": {"Pd–Ga": 2.55, "Pt–Ga": 2.57}, "neighbours": {"Pd1": "1 Ga at 2.55 Å, 5 Pd (2 at 2.67, 1 at 2.71 and 2 at 2.74 Å) and 4 Pt (1 at 2.70, 1 at 2.77 and 2 at 2.80 Å)", "Pd2": "3 Ga (1 at 2.59, 1 at 2.64 and 1 at 2.78 Å), 6 Pd (2 at 2.74, 2 at 2.79 and 2 at 2.89 Å) and 3 Pt (1 at 2.85 and 2 at 2.92 Å) [cuboctahedron]", "Pd3": "4 Ga (2 at 2.56 and 2 at 3.02 Å), 7 Pd at 2.71 to 2.89 Å and 2 Pt at 2.78 and 3.00 Å", "Pt": "2 Ga at 2.57 Å, 9 Pd at 2.70 to 3.00 Å and 2 Pt at 2.99 Å", "Ga": "8 Pd at 2.55 to 3.02 Å and 2 Pt at 2.57 Å"}, "shortest_distances_of_other_pairs_Å": {"Ga–Ga": 3.69}, "lowest_mixture_of_other_formulas": [{"formula": "Pd13Ga5", "space_group": "C2/m", "share_of_atoms": 0.687, "formation_energy_eV_per_atom": -0.558, "structure_is_from": "the Materials Project"}, {"formula": "Pd3Pt5", "space_group": "R-3m", "share_of_atoms": 0.276, "formation_energy_eV_per_atom": -0.036, "structure_is_from": "Alexandria"}, {"formula": "Pt3Ga", "space_group": "P4/mbm", "share_of_atoms": 0.036, "formation_energy_eV_per_atom": -0.48, "structure_is_from": "the Materials Project"}], "energy_above_that_mixture_meV_per_atom": 31}, "notes_on_the_results": {"notes": ["DFT reaches this structure both by itself and after a learned potential has taken the relaxation's first steps. No distortion of lower symmetry was looked for, except any that an order of spins or orbitals brings, so the crystal may be unstable against one.", "The crystal's relaxation moved far from the starting structure.", "No lower state came from starting with parallel or opposed spins."]}, "run_times": {"relaxation_and_ground_state": ["The learned potential PET-MAD, first guess at the structure, which DFT may not use (20 atoms): 10 s on 4 vCPUs (Intel Xeon).", "r²SCAN single point, 4 runs (20 atoms): from 31 s (120 k-points, light settings) to 42 s (32 k-points, spin-polarised) on 4 vCPUs (Intel Xeon), summing to 2.4 min.", "r²SCAN single point, 17 runs: from 17 s (20 atoms, 112 k-points, spin-polarised, light settings) to 61 s (40 atoms, 60 k-points, spin-polarised, light settings) on 16 vCPUs (Intel Xeon), summing to 8.8 min.", "r²SCAN relaxation, 4 runs (20 atoms): from 18 s (120 k-points, 2 steps) to 67 s (120 k-points, 10 steps) on 16 vCPUs (Intel Xeon), summing to 2.2 min.", "r²SCAN single point with band energies (20 atoms, 180 k-points, bands at 158 k-points): 59 s on 16 vCPUs (Intel Xeon).", "r²SCAN single point with density of states (20 atoms, 72 k-points, 576-point k-mesh for the density of states): 25 s on 16 vCPUs (Intel Xeon).", "r²SCAN+SOC single point with density of states (20 atoms, 72 k-points, 576-point k-mesh for the density of states): 2.3 min on 16 vCPUs (Intel Xeon).", "Together these used 4.1 vCPU-hours."]}}